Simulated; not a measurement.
{"material": "amorphous Al₀.₆Sc₀.₄O₀.₉₁N₀.₃₉ on monolayer WSe₂", "family": "amorphous insulators on monolayer channels", "design": {"channel": "WSe2", "host": "Al", "guest": "Sc", "share": 0.4, "nitrogen": 0.3}, "what": "one periodic stack of amorphous Al₀.₆Sc₀.₄O₀.₉₁N₀.₃₉ and monolayer WSe₂, with two interfaces", "formula": "Al36Sc24W12H8N24O58Se24", "method": "A stack is periodic, with one perfect trigonal prismatic sheet of 12 formula units between the two faces of a film of the insulator. The film was melted and quenched alone by the learned potential PET-MAD, with every mass set to 25 u, and four hydrogens on each face, which extra anions balance (two H₂O in an oxide). Restraints kept it within 21 Å, the anions apart, and each hydrogen on an anion near its face. That potential, with D3's dispersion, laid the sheet on the film and set the stack's height. Then r²SCAN+rVV10 relaxed its atoms for up to about eight steps at Γ, and r²SCAN at one other k-point lined up the sheet and the film's middle by the potentials at their atoms. The insulator's edges are medians over 6 cells of the glass alone, which PET-MAD quenched and r²SCAN relaxed. They are from PBE0 with 1/ε∞ of exact exchange, in one snapshot of PET-MAD's zero-point and 300 K vibrations. The sheet is cut from the 2H crystal, as r²SCAN+rVV10 relaxes that. Its edges are the free sheet's in HSE06, each moved as spin–orbit coupling moves r²SCAN's. The code is our DFT code, but for the crystal, the spin–orbit shifts and the glass's ε∞, which are VASP's.", "check_against_measurements": {"summary": "This method failed its check, against 20 barriers for holes by photoemission on MoS₂ and WS₂ of one or more layers. A change of insulator was 1.31 eV off (root mean square), where 0.5 was allowed and predicting no change gives 1.28. The values were 1.0 eV off, and the worst, one each of TiO₂ and ZnO, 2.5 eV. Three changes of channel on silica were 0.95 eV off, against 0.57. Six conduction edges by internal photoemission were from 0.4 eV too low to 1.4 eV too high. These figures are from before hydrogen was tethered to the anions in the melt. The channel's gap, which the barrier for electrons subtracts, is unchecked, as are the density, the permittivity and the bonds.", "properties": {}}, "caveats": ["The barriers rest on the dipoles of the film's faces, which the potential and the assumed amount of hydrogen set, and the standard errors leave that out. The potential feels no long-range field, and nothing keeps a film unpolarised. So a stack's barriers are for the film's middle, between faces whose own can differ by 2 eV. An insulator that is grown on a sheet may meet it quite differently, and its screening of the sheet's gap isn't included.", "A stack has a gap if r²SCAN gives it over 0.3 eV at its one k-point. The others are averaged in, and the mean is unsound if they are the majority.", "By our own rule, a cell is partly crystallised if its cations' strongest Bragg peak is over half a perfect crystal's. Glassy ones have 0.15 to 0.4 of it, and some lie between.", "The hybrid's gaps of these glasses can miss those of real films by about 2 eV either way. Silica's is 9.9 eV against a measured 8.9 (Afanas'ev and Stesmans, 2000).", "The quick quench leaves defects in some films, such as molecules of water, or silicon with under four anions."], "this_stack": {"electron_barrier_ev": 1.522, "hole_barrier_ev": 1.56, "r2scan_gap_at_one_k_point_ev": 2.058}, "mean_of_all_stacks": {"electron_barrier_ev": 1.585, "hole_barrier_ev": 1.494, "percent_with_a_gap": 100.0}, "partly_crystallised": false, "strongest_bragg_peak_of_the_cations": 0.243, "closest_pair_across_without_hydrogen": {"atoms": "Se–O", "angstrom": 3.18}, "hydrogens_on_no_anion": 0, "oxygens_with_two_or_more_hydrogens": 0, "quench_ps": 14.1, "structure_from_learned_potential": {"lattice_angstrom": [[11.424, 0.0, 0.0], [-5.712, 9.894, 0.0], [0.0, 0.0, 27.379]], "sites_fractional": [["W", 0.1718, 0.6691, 0.0566], ["Se", 0.8397, 0.3362, 0.9958], ["Se", 0.8375, 0.3355, 0.1175], ["W", 0.3392, 0.0025, 0.0562], ["Se", 0.005, 0.6682, 0.9957], ["Se", 0.0051, 0.6688, 0.1174], ["W", 0.1735, 0.1694, 0.0571], ["Se", 0.8381, 0.8352, 0.9957], ["Se", 0.8384, 0.8352, 0.1175], ["W", 0.3387, 0.5026, 0.0568], ["Se", 0.0063, 0.1693, 0.9979], ["Se", 0.0051, 0.1687, 0.1175], ["W", 0.5048, 0.8355, 0.056], ["Se", 0.1717, 0.5018, 0.9961], ["Se", 0.1723, 0.5032, 0.1177], ["W", 0.5053, 0.3354, 0.0566], ["Se", 0.1716, 0.0025, 0.9959], ["Se", 0.1715, 0.0009, 0.1166], ["W", 0.6719, 0.6691, 0.0566], ["Se", 0.3385, 0.3357, 0.996], ["Se", 0.3392, 0.3361, 0.1177], ["W", 0.8383, 0.0009, 0.0566], ["Se", 0.5051, 0.6685, 0.9957], ["Se", 0.5055, 0.6701, 0.1172], ["W", 0.6716, 0.1702, 0.0561], ["Se", 0.3382, 0.8352, 0.9954], ["Se", 0.3392, 0.8362, 0.1171], ["W", 0.8384, 0.5022, 0.0567], ["Se", 0.5052, 0.1693, 0.9952], ["Se", 0.5048, 0.1687, 0.1172], ["W", 0.0042, 0.8345, 0.0564], ["Se", 0.6719, 0.5021, 0.9959], ["Se", 0.6717, 0.5023, 0.1175], ["W", 0.0053, 0.337, 0.0572], ["Se", 0.6727, 0.0028, 0.9956], ["Se", 0.672, 0.0033, 0.1159], ["Sc", 0.3523, 0.0367, 0.2672], ["N", 0.8886, 0.4528, 0.6311], ["N", 0.2861, 0.72, 0.3812], ["Al", 0.6808, 0.1778, 0.5726], ["Al", 0.9029, 0.4196, 0.4777], ["O", 0.1717, 0.1167, 0.3717], ["O", 0.839, 0.2464, 0.463], ["N", 0.4914, 0.4878, 0.626], ["N", 0.0124, 0.2116, 0.5303], ["Al", 0.5787, 0.0743, 0.7278], ["O", 0.5562, 0.1339, 0.2514], ["N", 0.7816, 0.0337, 0.4242], ["O", 0.7899, 0.9757, 0.5193], ["Al", 0.4389, 0.5473, 0.3263], ["O", 0.588, 0.5452, 0.3414], ["Sc", 0.3284, 0.2149, 0.4738], ["Al", 0.0896, 0.6505, 0.513], ["O", 0.9063, 0.048, 0.6883], ["O", 0.0439, 0.8282, 0.422], ["Al", 0.4556, 0.7725, 0.3554], ["Al", 0.8898, 0.6789, 0.4417], ["Sc", 0.6734, 0.8402, 0.4634], ["O", 0.0493, 0.6759, 0.5724], ["O", 0.7515, 0.3922, 0.3235], ["Al", 0.8988, 0.0603, 0.5709], ["N", 0.6693, 0.8049, 0.618], ["O", 0.5526, 0.9405, 0.326], ["O", 0.4198, 0.7557, 0.6685], ["O", 0.2394, 0.0799, 0.2314], ["O", 0.356, 0.6035, 0.4607], ["O", 0.5338, 0.7204, 0.799], ["Sc", 0.9681, 0.3545, 0.5791], ["Al", 0.1576, 0.3605, 0.5071], ["O", 0.3376, 0.0583, 0.4295], ["N", 0.7482, 0.7084, 0.4499], ["N", 0.2371, 0.7957, 0.4869], ["Al", 0.0938, 0.6446, 0.7722], ["N", 0.8278, 0.1609, 0.6022], ["O", 0.9779, 0.0164, 0.8034], ["N", 0.5891, 0.7648, 0.3892], ["N", 0.3007, 0.4361, 0.3661], ["Al", 0.477, 0.8381, 0.2676], ["O", 0.9858, 0.473, 0.7577], ["Sc", 0.4075, 0.9101, 0.5387], ["N", 0.2595, 0.6794, 0.7509], ["O", 0.5473, 0.9936, 0.6041], ["N", 0.5074, 0.4198, 0.4426], ["N", 0.9166, 0.5849, 0.4886], ["Al", 0.3373, 0.7522, 0.4447], ["Sc", 0.1246, 0.4995, 0.6993], ["O", 0.6498, 0.4979, 0.5416], ["Al", 0.5712, 0.89, 0.8141], ["N", 0.7728, 0.6357, 0.627], ["Sc", 0.7364, 0.9502, 0.3569], ["Sc", 0.3633, 0.3664, 0.6838], ["O", 0.0161, 0.7274, 0.7934], ["Al", 0.7053, 0.6919, 0.3806], ["N", 0.5902, 0.241, 0.616], ["Al", 0.4519, 0.0632, 0.63], ["O", 0.2356, 0.9484, 0.3305], ["O", 0.291, 0.49, 0.6921], ["O", 0.3169, 0.9943, 0.5874], ["Sc", 0.621, 0.0843, 0.4515], ["Al", 0.7308, 0.3353, 0.6624], ["N", 0.4593, 0.9431, 0.8415], ["O", 0.328, 0.8508, 0.2602], ["Al", 0.8843, 0.1211, 0.4813], ["Sc", 0.0465, 0.906, 0.7743], ["O", 0.5755, 0.1056, 0.5195], ["O", 0.1694, 0.0212, 0.5001], ["O", 0.3791, 0.2401, 0.7299], ["O", 0.606, 0.9307, 0.2266], ["Sc", 0.188, 0.0638, 0.5708], ["O", 0.8827, 0.1813, 0.788], ["O", 0.9811, 0.2021, 0.8859], ["O", 0.805, 0.579, 0.3871], ["O", 0.2296, 0.2103, 0.6423], ["O", 0.0606, 0.5318, 0.3197], ["Al", 0.1913, 0.9158, 0.4594], ["O", 0.1344, 0.7081, 0.6783], ["Al", 0.6346, 0.6427, 0.5884], ["O", 0.7401, 0.9524, 0.8322], ["N", 0.4247, 0.6772, 0.2964], ["Sc", 0.813, 0.9811, 0.7556], ["O", 0.67, 0.2098, 0.3948], ["O", 0.6957, 0.513, 0.8095], ["Al", 0.3062, 0.8035, 0.6982], ["Sc", 0.1396, 0.4935, 0.3745], ["Al", 0.8561, 0.2468, 0.3952], ["N", 0.4021, 0.9966, 0.6938], ["Sc", 0.0291, 0.8835, 0.353], ["Sc", 0.5552, 0.3472, 0.767], ["O", 0.447, 0.2287, 0.8385], ["O", 0.9389, 0.4409, 0.4037], ["O", 0.1242, 0.9959, 0.7063], ["Al", 0.3144, 0.0928, 0.3686], ["Al", 0.8588, 0.1684, 0.6665], ["Sc", 0.6128, 0.4002, 0.3742], ["O", 0.8193, 0.8104, 0.7376], ["Al", 0.2983, 0.0637, 0.7247], ["N", 0.5418, 0.5419, 0.7304], ["O", 0.1379, 0.5128, 0.622], ["O", 0.0751, 0.4766, 0.5056], ["O", 0.2595, 0.997, 0.785], ["O", 0.6667, 0.411, 0.7025], ["O", 0.0257, 0.2783, 0.3825], ["Al", 0.8923, 0.2975, 0.7467], ["N", 0.9926, 0.9905, 0.6056], ["Sc", 0.6411, 0.1912, 0.3197], ["Al", 0.9043, 0.0968, 0.8384], ["Sc", 0.1933, 0.7419, 0.3164], ["Al", 0.3749, 0.4677, 0.4288], ["N", 0.7433, 0.2059, 0.7027], ["Al", 0.4038, 0.6259, 0.5231], ["O", 0.6077, 0.9447, 0.7497], ["Al", 0.5319, 0.8359, 0.6162], ["Al", 0.0727, 0.0806, 0.6633], ["N", 0.3992, 0.7358, 0.5693], ["Al", 0.6246, 0.5574, 0.4842], ["O", 0.4638, 0.2038, 0.3372], ["O", 0.8378, 0.8447, 0.3497], ["Al", 0.1682, 0.2626, 0.3895], ["Al", 0.4185, 0.0665, 0.8174], ["O", 0.2893, 0.4664, 0.5485], ["O", 0.5493, 0.1629, 0.7738], ["O", 0.4999, 0.8797, 0.4675], ["O", 0.0029, 0.712, 0.3261], ["Sc", 0.8346, 0.5394, 0.5701], ["O", 0.8133, 0.1675, 0.3294], ["O", 0.3458, 0.241, 0.5438], ["N", 0.224, 0.3126, 0.4544], ["Sc", 0.5056, 0.3462, 0.5821], ["Sc", 0.8358, 0.8328, 0.6502], ["Sc", 0.3297, 0.5602, 0.6165], ["Sc", 0.429, 0.6578, 0.7347], ["Al", 0.641, 0.5392, 0.6747], ["O", 0.8118, 0.3493, 0.5406], ["Al", 0.9077, 0.5311, 0.3468], ["O", 0.0033, 0.3028, 0.6972], ["O", 0.5711, 0.6567, 0.523], ["Sc", 0.6722, 0.6656, 0.7807], ["Al", 0.0503, 0.6102, 0.6285], ["H", 0.1945, 0.0756, 0.2012], ["H", 0.6111, 0.8995, 0.1946], ["H", 0.586, 0.0805, 0.2324], ["H", 0.8955, 0.2159, 0.3107], ["H", 0.3905, 0.8727, 0.8647], ["H", 0.3897, 0.242, 0.8606], ["H", 0.7878, 0.5349, 0.8153], ["H", 0.0009, 0.1744, 0.9163]]}, "structure_after_r2scan": {"lattice_angstrom": [[11.424, 0.0, 0.0], [-5.712, 9.894, 0.0], [0.0, 0.0, 27.379]], "sites_fractional": [["W", 0.2622, 0.6483, 0.0529], ["Se", 0.929, 0.3161, 0.9922], ["Se", 0.9287, 0.3153, 0.1144], ["W", 0.4293, 0.9819, 0.0529], ["Se", 0.0953, 0.6485, 0.9921], ["Se", 0.096, 0.6489, 0.1142], ["W", 0.2636, 0.1485, 0.0535], ["Se", 0.929, 0.8151, 0.992], ["Se", 0.9291, 0.8151, 0.1142], ["W", 0.4287, 0.4816, 0.0532], ["Se", 0.0967, 0.1486, 0.993], ["Se", 0.0956, 0.1483, 0.114], ["W", 0.5955, 0.8153, 0.053], ["Se", 0.262, 0.4815, 0.992], ["Se", 0.2624, 0.4823, 0.1142], ["W", 0.5958, 0.3151, 0.0532], ["Se", 0.2627, 0.9821, 0.992], ["Se", 0.2632, 0.9814, 0.1143], ["W", 0.7624, 0.6487, 0.0532], ["Se", 0.4291, 0.3151, 0.9922], ["Se", 0.4296, 0.3154, 0.1144], ["W", 0.9283, 0.981, 0.0531], ["Se", 0.5955, 0.6484, 0.9921], ["Se", 0.5956, 0.6486, 0.1141], ["W", 0.7626, 0.1488, 0.053], ["Se", 0.429, 0.8151, 0.9918], ["Se", 0.4282, 0.8147, 0.1138], ["W", 0.9289, 0.4819, 0.0534], ["Se", 0.5961, 0.1488, 0.9919], ["Se", 0.5957, 0.1483, 0.1141], ["W", 0.0959, 0.8155, 0.0531], ["Se", 0.7624, 0.4819, 0.9922], ["Se", 0.7621, 0.4819, 0.1143], ["W", 0.0954, 0.3159, 0.0533], ["Se", 0.7622, 0.9819, 0.9919], ["Se", 0.7623, 0.982, 0.1139], ["Sc", 0.3259, 0.0425, 0.2665], ["N", 0.8661, 0.4582, 0.6321], ["N", 0.2657, 0.7254, 0.3814], ["Al", 0.6594, 0.1839, 0.5737], ["Al", 0.8808, 0.423, 0.478], ["O", 0.1552, 0.1242, 0.3728], ["O", 0.8176, 0.2502, 0.4634], ["N", 0.469, 0.4959, 0.627], ["N", 0.9914, 0.2156, 0.531], ["Al", 0.5566, 0.0784, 0.7288], ["O", 0.5291, 0.1409, 0.251], ["N", 0.764, 0.0394, 0.4244], ["O", 0.7657, 0.9816, 0.5198], ["Al", 0.4181, 0.558, 0.3261], ["O", 0.5669, 0.5537, 0.3406], ["Sc", 0.3063, 0.2195, 0.4734], ["Al", 0.0674, 0.6533, 0.5127], ["O", 0.8876, 0.0547, 0.6895], ["O", 0.0218, 0.8331, 0.4228], ["Al", 0.4367, 0.7837, 0.3549], ["Al", 0.8666, 0.6833, 0.442], ["Sc", 0.6524, 0.8457, 0.463], ["O", 0.0261, 0.677, 0.5719], ["O", 0.7303, 0.397, 0.3236], ["Al", 0.876, 0.0649, 0.5716], ["N", 0.6493, 0.8167, 0.622], ["O", 0.5323, 0.9512, 0.3254], ["O", 0.3944, 0.7614, 0.6688], ["O", 0.2039, 0.0776, 0.2319], ["O", 0.345, 0.6132, 0.4613], ["O", 0.507, 0.7216, 0.7997], ["Sc", 0.9473, 0.3595, 0.58], ["Al", 0.1364, 0.3648, 0.5075], ["O", 0.3176, 0.0602, 0.4296], ["N", 0.7227, 0.7104, 0.4502], ["N", 0.2171, 0.7995, 0.4874], ["Al", 0.0717, 0.6481, 0.776], ["N", 0.8064, 0.166, 0.6036], ["O", 0.957, 0.022, 0.8043], ["N", 0.5708, 0.7747, 0.388], ["N", 0.2803, 0.4446, 0.366], ["Al", 0.4578, 0.8499, 0.2666], ["O", 0.9651, 0.4771, 0.7609], ["Sc", 0.3879, 0.9173, 0.5392], ["N", 0.2357, 0.6859, 0.7516], ["O", 0.5249, 0.0003, 0.6047], ["N", 0.4863, 0.4237, 0.4409], ["N", 0.894, 0.5881, 0.4884], ["Al", 0.3187, 0.7577, 0.4451], ["Sc", 0.1008, 0.5068, 0.7005], ["O", 0.6248, 0.4794, 0.5381], ["Al", 0.5475, 0.8915, 0.8148], ["N", 0.7478, 0.6408, 0.6262], ["Sc", 0.7179, 0.9566, 0.3566], ["Sc", 0.3412, 0.3746, 0.6854], ["O", 0.997, 0.7352, 0.7955], ["Al", 0.6847, 0.6978, 0.3804], ["N", 0.569, 0.2476, 0.6174], ["Al", 0.4296, 0.0699, 0.6307], ["O", 0.2156, 0.9543, 0.3306], ["O", 0.2682, 0.4972, 0.6933], ["O", 0.2961, 0.0018, 0.5874], ["Sc", 0.6023, 0.0907, 0.4524], ["Al", 0.7093, 0.3402, 0.6641], ["N", 0.4369, 0.9454, 0.8424], ["O", 0.3069, 0.8594, 0.2597], ["Al", 0.8647, 0.1261, 0.4818], ["Sc", 0.0251, 0.9105, 0.775], ["O", 0.5542, 0.1116, 0.5203], ["O", 0.1481, 0.0252, 0.4998], ["O", 0.3561, 0.247, 0.7316], ["O", 0.5836, 0.9427, 0.2242], ["Sc", 0.1649, 0.0693, 0.5703], ["O", 0.8617, 0.1872, 0.7921], ["O", 0.9433, 0.1689, 0.8959], ["O", 0.7832, 0.5849, 0.3869], ["O", 0.2087, 0.2181, 0.6431], ["O", 0.0404, 0.5372, 0.3202], ["Al", 0.1706, 0.9195, 0.4597], ["O", 0.1137, 0.715, 0.6771], ["Al", 0.6095, 0.6553, 0.5925], ["O", 0.7161, 0.9506, 0.8323], ["N", 0.4069, 0.6893, 0.2958], ["Sc", 0.7929, 0.9867, 0.7567], ["O", 0.6493, 0.2102, 0.3943], ["O", 0.6484, 0.5111, 0.8155], ["Al", 0.2817, 0.8099, 0.6988], ["Sc", 0.1181, 0.4993, 0.3755], ["Al", 0.8357, 0.2497, 0.3954], ["N", 0.3804, 0.0033, 0.6947], ["Sc", 0.0104, 0.8891, 0.3536], ["Sc", 0.531, 0.3493, 0.7686], ["O", 0.4268, 0.2309, 0.8409], ["O", 0.9156, 0.4439, 0.4035], ["O", 0.1031, 0.0025, 0.7071], ["Al", 0.296, 0.0977, 0.3691], ["Al", 0.8389, 0.1748, 0.6681], ["Sc", 0.5897, 0.407, 0.3729], ["O", 0.7978, 0.8157, 0.7387], ["Al", 0.2771, 0.0707, 0.726], ["N", 0.5209, 0.5489, 0.7305], ["O", 0.1144, 0.5165, 0.6229], ["O", 0.0542, 0.4807, 0.5045], ["O", 0.2383, 0.0035, 0.786], ["O", 0.6453, 0.4167, 0.704], ["O", 0.0058, 0.2837, 0.3827], ["Al", 0.8714, 0.3015, 0.7495], ["N", 0.9706, 0.9955, 0.6064], ["Sc", 0.6201, 0.195, 0.3195], ["Al", 0.8789, 0.0939, 0.841], ["Sc", 0.173, 0.7461, 0.3159], ["Al", 0.3554, 0.4738, 0.4288], ["N", 0.7226, 0.2108, 0.7047], ["Al", 0.3864, 0.629, 0.5242], ["O", 0.5856, 0.9481, 0.7505], ["Al", 0.5098, 0.8435, 0.6179], ["Al", 0.0528, 0.0867, 0.6638], ["N", 0.3838, 0.7427, 0.5694], ["Al", 0.6032, 0.556, 0.4849], ["O", 0.4447, 0.2103, 0.3378], ["O", 0.8196, 0.851, 0.3501], ["Al", 0.1493, 0.27, 0.3894], ["Al", 0.3962, 0.0695, 0.8189], ["O", 0.2663, 0.4718, 0.5492], ["O", 0.526, 0.1666, 0.7747], ["O", 0.4806, 0.8876, 0.467], ["O", 0.9836, 0.7171, 0.327], ["Sc", 0.8094, 0.5409, 0.57], ["O", 0.7944, 0.1739, 0.3293], ["O", 0.3218, 0.2467, 0.5432], ["N", 0.204, 0.3202, 0.4544], ["Sc", 0.4808, 0.3507, 0.5826], ["Sc", 0.8158, 0.8391, 0.6527], ["Sc", 0.3062, 0.5662, 0.6172], ["Sc", 0.4054, 0.6648, 0.7351], ["Al", 0.6191, 0.5432, 0.6754], ["O", 0.792, 0.353, 0.5415], ["Al", 0.8864, 0.5357, 0.3472], ["O", 0.9816, 0.3083, 0.6998], ["O", 0.5519, 0.653, 0.5269], ["Sc", 0.6471, 0.6698, 0.7819], ["Al", 0.0277, 0.615, 0.6284], ["H", 0.1713, 0.1015, 0.2035], ["H", 0.608, 0.9051, 0.1975], ["H", 0.5614, 0.0946, 0.2296], ["H", 0.8773, 0.2216, 0.311], ["H", 0.3688, 0.8767, 0.8662], ["H", 0.3757, 0.2483, 0.8647], ["H", 0.7005, 0.5059, 0.8421], ["H", 0.0267, 0.179, 0.9078]]}, "definitions": "The barrier for holes is the channel's valence edge less the insulator's, and that for electrons is the insulator's conduction edge less the channel's. By our own rule, the glass's valence edge passes over one filled level for every 20 anions, which in oxides usually puts it 0.2 to 0.7 eV under the highest, and with nitrogen can put it further. Its conduction edge passes over up to as many empty levels that are spread over fewer than ten atoms.", "run_times": ["r²SCAN and HSE06 on the channel in our DFT code, 2 runs (3 to 12 atoms): 24 to 45 s each on 16 vCPUs (AMD EPYC, Intel Xeon).", "melt, quench and vibrations of the glass with PET-MAD, 6 runs (120 atoms): 2,406 to 2,623 s each on 4 vCPUs (AMD EPYC).", "r²SCAN relaxation of the glass in our DFT code, 6 runs (120 atoms): 150 to 354 s each on 16 vCPUs (AMD EPYC).", "levels of the glass in our DFT code, once with HSE06 and twice with dielectric-dependent PBE0, 6 runs (120 atoms): 215 to 368 s each on 16 vCPUs (AMD EPYC, Intel Xeon).", "melt and quench of the film with PET-MAD, 16 runs (150 atoms): 1,250 to 2,654 s each on 4 vCPUs (AMD EPYC, Intel Xeon).", "relaxation of the sheet on the film with PET-MAD and D3, 16 runs (186 atoms): 527 to 788 s each on 4 vCPUs (AMD EPYC).", "r²SCAN+rVV10 relaxation of the stack in our DFT code, 16 runs (186 atoms): 102 to 157 s each on 16 vCPUs (AMD EPYC)."]}